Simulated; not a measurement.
{"formula": "SrAlIO6", "space_group": "P-31c", "property": "orbital make-up of the electronic states", "method": {"name": "r²SCAN, with Löwdin's projections of the states", "program": "our DFT code", "known_error": "In our tests on 61 crystals, our DFT code and VASP agreed within 0.05 eV on a centre and 1 point on a share nine times in ten, but another choice of orbitals often changes a share by 10 to 60% of itself, and typically moves a centre by 0.1 eV, or by 0.3 for an early metal's d and 0.7 for a metal's p."}, "notes": ["Our DFT code projects the states on free atoms' orbitals, made orthogonal by Löwdin's method, and our own script averages over energy, so counts and shares are approximate.", "A shell's centre is the mean energy of the middle 80% of its filled states, over all its element's atoms, and its marks are the means around their 10% and 90% points. Its count includes its share of the bonds, so a formally empty shell has one too.", "What a shell has below the lowest energy that is counted, as in the 2s bands of N, O and F, is left out, so its count can be short.", "Energies are from the valence-band top, and states are counted down to −12 eV. A shell may have gaps between its marks, so its centre is a mean and needn't be a level. Weight in a distant band can pull a mark far out, and the centre too.", "The shares of the highest filled and the lowest empty state are means over any states that are degenerate with them. Those within 0.3 eV can differ, since a flatter band nearby can outweigh that state.", "The empty d shell of Sr is projected on for the shares, and not for the counts.", "The d shell of Sr is wide enough to take in part of the neighbours' states, so its weight in the filled states can be too high.", "These states are calculated without spin–orbit coupling, which would split I 5p.", "The remaining notes are on the crystal's structure and ground state.", "The gap in r²SCAN is typically 20 to 30% too narrow, by our tests."], "caution": "Some of these results are doubtful; see the notes after them.", "structure": {"cell": {"a": 5.035, "c": 10.849}, "sites": [["Sr", "2b", 0, 0, 0], ["Al", "2c", "1/3", "2/3", 0.25], ["I", "2d", "2/3", "1/3", 0.25], ["O", "12i", 0.0043, 0.3825, 0.6523]], "relaxed_in": "r²SCAN", "starting_structure": "a calculated one from the Alexandria database"}, "values": {"filled_shells": {"Al 3p": {"electrons_per_atom": 0.7, "centre_eV": -3.49, "lower_mark_eV": -6.5, "upper_mark_eV": -1.7}, "I 5p": {"electrons_per_atom": 1.5, "centre_eV": -5.58, "lower_mark_eV": -5.9, "upper_mark_eV": -4.7}, "O 2p": {"electrons_per_atom": 5.0, "centre_eV": -1.9, "lower_mark_eV": -5.3, "upper_mark_eV": -0.2}}, "shares_within_0.3_eV_of_the_valence_band_top_percent": {"O 2p": 97, "Sr 4d": 1, "the rest": 2}, "shares_within_0.3_eV_of_the_conduction_band_bottom_percent": {"O 2p": 48, "Sr 4d": 1, "the rest": 51}, "shares_of_the_highest_filled_state_percent": {"O 2p": 98, "Sr 4d": 1, "the rest": 2}, "shares_of_the_lowest_empty_state_percent": {"O 2p": 43, "the rest": 56}}, "ground_state": {"method": "r²SCAN", "program": "our DFT code", "energy_above_hull_meV_per_atom": 0, "magnetic_order": "none"}, "notes_on_the_results": {"notes": ["The rest of the states lies in shells that aren't named, such as most elements' outer s, or in no orbital, as between the atoms. At the conduction-band bottom it is so large that the named shells are a poor description. Most metals' empty p shells aren't projected on, so their neighbours' counts and shares take in part of that weight."]}, "run_times": {"this_property": ["Our DFT code, r²SCAN single point with density of states, 2 runs (18 atoms, 108 k-points, 845-point k-mesh for the density of states): 12 to 21 s each on 16 vCPUs (Intel Xeon).", "Of these, the runs added for the analysis of the shells (methods run: r²SCAN) used 5.6 vCPU-minutes.", "Of these, the runs added for the analysis of the band edges (methods run: r²SCAN) used 3.2 vCPU-minutes.", "A calculation may also rest on runs that weren't added for it."]}}